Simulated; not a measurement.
{"formula": "CrAlGe", "space_group": "Fdd2", "property": "electric field gradients and quadrupole couplings", "method": {"name": "r²SCAN", "program": "dft", "known_error": "In our tests on 74 crystals, none a known magnet or with a U, 83 quadrupole couplings lay typically 10% from the measured ones, but small ones can be far off, and in four salts with nearly degenerate d orbitals Fe's Mössbauer splittings were mostly 1.6 to 3 times too large."}, "notes": ["The gradients are for atoms at rest. Vzz is the tensor's principal value of largest size. A coupling is the size of eQVzz/h, for the isotope's tabulated quadrupole moment Q (Stone, IAEA, INDC(NDS)-0833, 2021).", "The gradients are those of the magnetic state, whose order, uneven filling of the orbitals or slight distortion can give a site a gradient or an asymmetry that the structure's symmetry forbids. Where it makes a site's atoms differ, the largest is given. An NQR line leaves out the hyperfine field of that order, which would split it.", "The remaining notes are on the crystal's structure and ground state.", "r²SCAN puts the magnetic metals Cr, Fe and Co too low in energy beside many of their compounds, so one that has been made can seem unstable, most of all where that element is among its competing phases.", "r²SCAN can give a metal moments that are too large, or that the real one lacks, and can choose the wrong order.", "r²SCAN's large moments on Cr made several metals' volumes over 5% too large in our tests."], "caution": "Some of these results are doubtful; see the notes after them.", "structure": {"cell": {"a": 4.772, "b": 8.831, "c": 8.377}, "sites": [["Cr", "8a", 0, 0, 0], ["Al", "8a", 0, 0, 0.3377], ["Ge", "8a", 0, 0, 0.6659]], "relaxed_in": "r²SCAN", "starting_structure": "a calculated one from the Alexandria database"}, "values": {"sites": {"Cr": {"Vzz_1e21_V_per_m2": 1.46, "asymmetry": 0.89, "isotope": "53Cr", "quadrupole_coupling_size_MHz": 5.29, "highest_NQR_line_MHz": 2.97}, "Al": {"Vzz_1e21_V_per_m2": -1.67, "asymmetry": 0.54, "Vzz_axis": "at 68° to its shortest bond (to Ge)", "isotope": "27Al", "quadrupole_coupling_size_MHz": 5.92, "highest_NQR_line_MHz": 1.69}, "Ge": {"Vzz_1e21_V_per_m2": -6.48, "asymmetry": 0.62, "isotope": "73Ge", "quadrupole_coupling_size_MHz": 30.7, "highest_NQR_line_MHz": 4.96}}}, "ground_state": {"method": "r²SCAN", "program": "dft", "energy_above_hull_meV_per_atom": 108, "magnetic_order": "antiferromagnetic"}, "notes_on_the_results": {"notes": ["By Löwdin's projections, Al's p orbital along the axis of Vzz holds 0.81 electrons, and the two across it 0.68 each on average. These counts move charge from anions to cations, so they compare only between sites with like neighbours, and to about 0.03 electron. In our tests an imbalance of under 0.2 electron followed the gradient poorly.", "At Cr and Ge, a coarser mesh of k-points may change the gradient by up to a quarter, or by 0.04 × 10²¹ V/m² where it is small.", "Where the asymmetry is near 1, Vzz's sign and axis say little.", "The remaining notes are on the crystal's structure and ground state.", "Another structure of this formula, one built by analogy with a form of MnAlGe, in space group P4/nmm, lies 50 meV per atom below the crystal."]}, "run_times": {"this_property": ["r²SCAN single point with electric field gradients, 2 runs (6 atoms, spin-polarised): 1.9 min (13×13×13 k-mesh) and 2.4 min (4,624 k-points) on 16 vCPUs (AMD EPYC).", "r²SCAN single point (6 atoms, 960 k-points, spin-polarised): 58 s on 16 vCPUs (AMD EPYC).", "Together these used 84 vCPU-minutes."]}}